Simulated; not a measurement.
{"series": "Ge on Sn's site in different crystals", "what_changes": "the host, in order of its band gap", "about": "These values are gathered from the members' own records, and the series may have further members that aren't given here. A pair of members is compared in the methods that have both. The methods disagree on it if two put it in opposite orders, each by more than any stated margin, and it's otherwise too close to tell if one is within that margin. Signs are counted likewise. A percentage is null where the mean size is within the margin. Agreement between methods doesn't show that they're right.", "quantities": [{"quantity": "formation energy from the elements at 0 K, with the Fermi level in mid-gap, in eV", "methods_and_checks": ["The guest comes from its element at 0 K, and any atom that it replaces returns to its own, so no compound limits their chemical potentials. The Fermi level is in the middle of HSE06's gap, and each method has its own lowest charge there. The elements have r²SCAN's structures and magnetic orders in each method, but for weak moments and moves worth under 0.05 eV, and any change that r²SCAN found in a larger supercell is added in each. Unless it's noted otherwise, the r²SCAN and rev-vdW-DF2 values are VASP's, shifted by our DFT code's difference from it on single points in r²SCAN. The HSE06 value comes from the same code and supercells as its levels, with no dispersion forces. The rev-vdW-DF2 value comes from single points in VASP on r²SCAN's structures and spins, at each charge within 0.5 eV of the lowest in r²SCAN. HSE06's and rev-vdW-DF2's formation energies haven't been checked against measurements."], "members": [{"member": "SnO (P4/nmm)", "r²SCAN+rVV10": 0.66, "HSE06": 0.47, "rev-vdW-DF2": 0.4}, {"member": "SnO2 (P4_2/mnm)", "r²SCAN": 0.69, "rev-vdW-DF2": 0.35}, {"member": "Zn2SnO4 (P4_122)", "r²SCAN": 0.06, "rev-vdW-DF2": -0.11}], "agreement": {"margin": 0.1, "all methods": {"on_each_member's_sign": {"agree": 2, "disagree": 0, "too_close_to_tell": 1}, "on_each_pair's_order": {"agree": 1, "disagree": 0}}, "r²SCAN against rev-vdW-DF2": {"on_each_member's_sign": {"agree": 1, "disagree": 0, "too_close_to_tell": 1}, "on_each_pair's_order": {"agree": 1, "disagree": 0}, "mean_difference": 0.255, "mean_absolute_difference_as_percent_of_the_mean_size": 110.9, "mean_absolute_difference_in_changes_between_members_as_percent_of_their_mean_size": 37.0}}}]}